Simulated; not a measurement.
{"formula": "CsFeBr4", "space_group": "Pnma", "property": "refractive index and optical absorption", "method": {"name": "r²SCAN+U+rVV10 by independent particles, moved to HSE06's gap, without excitons, local fields, phonons or spin–orbit coupling", "program": "dft", "known_error": "We have no test on magnets, and in our tests on 54 other crystals with direct gaps over 1.2 eV, it missed the refractive index measured below the gap by 3% on average."}, "notes": ["In a magnet one shift for all transitions is crude, and those within an ion's own shell, which colour many such crystals, are missing.", "The onsets share the error of HSE06's gap. In our tests on 44 magnetic insulators of 3d metals, HSE06 missed the measured gap, mostly an edge of absorption, by 0.7 eV on average, and was usually too wide.", "Coordinates of k are in the reciprocal axes of the conventional cell.", "The remaining notes are on the crystal's structure and ground state.", "A real form can lie above another if it is made at high pressure or temperature. DFT can also misrank two forms, as r²SCAN puts rutile above anatase, and hcp Co above bcc.", "In our tests on five chlorides and bromides, the gap in r²SCAN with a U was up to 1.5 eV too narrow.", "r²SCAN+U+rVV10 can choose the wrong magnetic order, or give one to a crystal that really has none."], "values": {"refractive_index_at_long_wavelengths": 1.84, "electronic_permittivity": 3.39, "refractive_index_at_589_nm": 1.94, "refractive_index_at_589_nm_by_polarisation": {"along a": 1.95, "along b": 1.92, "along c": 1.94}, "birefringence_at_long_wavelengths": 0.023, "birefringence_at_589_nm": 0.025, "abbe_number": 9.3, "onset_of_direct_absorption_at_1_per_μm_eV": 3.13, "onset_above_band_gap_eV": 0.05, "onset_of_direct_absorption_at_10_per_μm_eV": 3.29, "direct_absorption_at_589_nm_per_μm": 0, "efficiency_of_an_ideal_solar_cell_0.5_μm_thick_by_direct_absorption_percent": 3.3}, "structure": {"cell": {"a": 12.092, "b": 7.429, "c": 9.785}, "sites": [["Cs", "4c", 0.1803, 0.25, 0.1784], ["Fe", "4c", 0.0726, 0.25, 0.6918], ["Br", "4c", 0.2345, 0.25, 0.5592], ["Br", "4c", 0.4089, 0.25, 0.9361], ["Br", "8d", 0.0815, -0.002, 0.8369]], "relaxed_in": "r²SCAN+U+rVV10 (U = 2.5 eV on Fe)", "starting_structure": "a measured one from the Crystallography Open Database"}, "ground_state": {"method": "r²SCAN+U+rVV10", "program": "dft", "energy_above_hull_meV_per_atom": 11, "magnetic_order": "antiferromagnetic"}, "notes_on_the_results": {"notes": ["Every transition is moved up by 0.77 eV, which makes the least direct gap 3.08 eV, as in HSE06. That is also its band gap.", "The transition across r²SCAN+U+rVV10's least direct gap, at the zone-boundary point k = (0, 0, 0.5), is weak: its Kane energy 2|p|²/m is 0.03 eV, as a mean over polarisations (0.00 along a, 0.08 along b and 0.00 along c). That is summed over the 2 transitions within about 0.03 eV of the lowest. The first transition at that point whose mean Kane energy is 1 eV or more lies 2.33 eV higher.", "The polarisations' onsets lie close together: their spread, from where one reaches 1 per μm to where all do, is 0.08 eV.", "Up to 10 eV, the mean ε₂, smoothed, has peaks of 4.2 at 3.5 eV, 1.4 at 5.2 eV and 2.0 at 6.4 eV.", "Sunlight (AM1.5G) offers 1.4 mA/cm² above the band gap of 3.08 eV, of which a film 500 nm thick on a mirror, with no reflection at its front, absorbs 1.3. With only the radiative loss of a perfect absorber with that gap, a film's efficiency would be 3.3%.", "The remaining notes are on the crystal's structure and ground state.", "Another structure of this formula, one built by analogy with a form of CsFeI₄, in space group P2_1/c, lies 10 meV per atom below the crystal."]}, "run_times": {"this_property": ["HSE06 single point with band energies (24 atoms, 12 k-points, bands at 6 k-points, spin-polarised): 2.0 min on 32 vCPUs (AMD EPYC).", "r²SCAN+U+rVV10 single point with independent-particle optics, 2 runs (24 atoms, 54 k-points, spin-polarised): 2.8 min (1 k-point for the optics, 70 empty bands) and 35 min (168 empty bands) on 16 vCPUs (AMD EPYC).", "Together these used 11 vCPU-hours."]}}